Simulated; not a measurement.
{"formula": "RaSrPdF6", "space_group": "Aea2", "property": "relaxed structure and formation energy", "method": {"name": "r²SCAN", "program": "dft", "known_error": "On oxides and halides in our tests, it missed measured formation enthalpies by 0.07 eV per atom and volumes by 1% on average."}, "notes": ["A learned potential took the relaxation's first steps, and DFT finished it. No distortion of lower symmetry was looked for, except any that an order of spins or orbitals brings, so the crystal may be unstable against one.", "The values with spin–orbit coupling rest on a further run, with no atom moved. All the others leave it out.", "The hull is built from a list of measured and predicted phases of these elements, in the same method. Most of those were relaxed by a learned potential and then loosely by DFT, which in a few left the potential's cell as it was.", "In our tests the cohesive energies of 22 transition metals missed by 0.4 eV per atom on average, and a compound carries its elements' errors in proportion.", "A label such as F1 counts that element's sites, in the structure's order.", "Our list of phases has no other structure of this formula, so none was compared.", "Nearly all the compounds of Ra from which the hull is built are copies of like elements' compounds, so a missing competing phase is likelier than usual.", "Radium has no stable isotope, so this crystal is radioactive.", "In our tests on compounds of Rh, Ir, Pd, Pt or Au with oxygen or a halogen, the gap in r²SCAN was typically 30 to 50% narrower than HSE06's, which may itself be too wide."], "structure": {"cell": {"a": 6.05, "b": 6.055, "c": 17.212}, "sites": [["Ra", "4a", 0, 0, 0], ["Sr", "4a", 0, 0, 0.3219], ["Pd", "4a", 0, 0, 0.6698], ["F", "8b", 0.1598, 0.1595, 0.5869], ["F", "8b", 0.1639, 0.1636, 0.7513], ["F", "8b", 0.2469, 0.2565, 0.4031]], "relaxed_in": "r²SCAN", "before_relaxation": {"source": "a guess, made by putting other elements into another crystal's structure, with its cell estimated from like compounds, by learned potentials and a fit to DFT's volumes", "space_group": "Aea2", "cell": {"a": 6.017, "b": 6.035, "c": 17.05}, "sites": [["Ra", "4a", 0, 0, 0], ["Sr", "4a", 0, 0, 0.3144], ["Pd", "4a", 0, 0, 0.6649], ["F", "8b", 0.1649, 0.1646, 0.5812], ["F", "8b", 0.1657, 0.1658, 0.7483], ["F", "8b", 0.2439, 0.2523, 0.4024]]}}, "values": {"formation_energy_eV_per_atom": -3.234, "energy_above_hull_meV_per_atom": 26, "cohesive_energy_eV_per_atom": 4.64, "band_gap_eV": 2.13, "gap_is_direct": true, "least_direct_gap_eV": 2.13, "density_g_per_cm3": 5.63, "volume_Å3_per_atom": 17.51, "magnetic_order": "none", "formation_energy_with_spin_orbit_eV_per_atom": -3.234, "band_gap_with_spin_orbit_eV": 2.07, "least_direct_gap_with_spin_orbit_eV": 2.07, "dimensions_of_bonding": 3, "is_polar": true, "nearest_neighbours_Å": {"Pd–F": 1.98, "Sr–F": 2.54, "Ra–F": 2.68}, "neighbours": {"Ra": "8 F (2 at 2.68, 4 at 2.72 and 2 at 2.75 Å)", "Sr": "8 F (2 at 2.54 and 6 at 2.57 Å)", "Pd": "4 F at 1.98 Å [PdF₄ square]", "F1": "1 Pd at 1.98 Å and 2 Ra at 2.72 Å", "F2": "1 Pd at 1.98 Å and 2 Sr at 2.57 Å", "F3": "2 Sr at 2.54 and 2.57 Å and 2 Ra at 2.68 and 2.75 Å"}, "shortest_distances_of_other_pairs_Å": {"Sr–Pd": 4.0}, "lowest_mixture_of_other_formulas": [{"formula": "RaPdF4", "space_group": "I4/mcm", "share_of_atoms": 0.667, "formation_energy_eV_per_atom": -2.769, "structure_is_by_analogy": true}, {"formula": "SrF2", "space_group": "Fm-3m", "share_of_atoms": 0.333, "formation_energy_eV_per_atom": -4.24, "structure_is_from": "the Materials Project"}], "energy_above_that_mixture_meV_per_atom": 26}, "notes_on_the_results": {"notes": ["Through its 8 F, Ra shares edges with 4 Ra and 4 Sr, and corners with 4 Pd. Through its 8 F, Sr shares edges with 4 Ra and 4 Sr, and corners with 4 Pd. Through its 4 F, Pd shares corners with 4 Ra and 4 Sr.", "The formation energy is relative to bcc Ra, fcc Sr (ferromagnetic in r²SCAN, unlike the real metal; the moments lower that metal by about 8 meV per Sr atom), fcc Pd (ferromagnetic in r²SCAN, unlike the real metal; the moments lower that metal by about 10 meV per Pd atom) and F₂ molecules.", "The relaxed crystal is itself among the listed phases, one built by analogy with a form of BaSrPdF₆.", "No moments survive from a start with parallel spins.", "The band gap is direct, at the zone-boundary point k = (0.5, 0.5, 0.5). The valence bands are as high at the zone-boundary point k = (0, 0, 1), to within 0.01 eV. Here k is in the reciprocal axes of the conventional cell."]}, "run_times": {"relaxation_and_ground_state": ["The learned potential PET-MAD, first guess at the structure, which DFT may not use (18 atoms): 10 s on 4 vCPUs (AMD EPYC).", "r²SCAN single point, 3 runs (18 atoms): from 28 s (24 k-points) to 1.9 min (36 k-points, spin-polarised) on 4 vCPUs (Intel Xeon), summing to 3.9 min.", "r²SCAN relaxation (18 atoms, 36 k-points, 8 steps): 3.9 min on 4 vCPUs (Intel Xeon).", "r²SCAN single point with band energies (18 atoms, 36 k-points, bands at 64 k-points): 26 s on 16 vCPUs (Intel Xeon).", "r²SCAN single point with band energies (18 atoms, 36 k-points, bands at 23 k-points): 64 s on 4 vCPUs (Intel Xeon).", "r²SCAN+SOC single point with band energies (18 atoms, 24 k-points, bands at 10 k-points): 2.4 min on 16 vCPUs (Intel Xeon).", "Together these used 82 vCPU-minutes."]}}